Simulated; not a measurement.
{"formula": "C14H11GdN2O11", "space_group": "P-1", "property": "orbital make-up of the electronic states", "method": {"name": "r²SCAN+rVV10, with Löwdin's projections of the states", "program": "our DFT code", "known_error": "In our tests on 61 crystals, our DFT code and VASP agreed within 0.05 eV on a centre and 1 point on a share nine times in ten, but another choice of orbitals often changes a share by 10 to 60% of itself, and typically moves a centre by 0.1 eV, or by 0.3 for an early metal's d and 0.7 for a metal's p."}, "notes": ["Our DFT code projects the states on free atoms' orbitals, made orthogonal by Löwdin's method, and our own script averages over energy, so counts and shares are approximate.", "A shell's centre is the mean energy of the middle 80% of its filled states, over all its element's atoms, and its marks are the means around their 10% and 90% points. Its count includes its share of the bonds, so a formally empty shell has one too.", "r²SCAN puts Gd's filled 4f states about 3 eV too high, and its empty ones too low.", "Energies are from the valence-band top, and states are counted down to −12 eV. A shell may have gaps between its marks, so its centre is a mean and needn't be a level. Weight in a distant band can pull a mark far out, and the centre too.", "The shares of the highest filled and the lowest empty state are means over any states that are degenerate with them. Those within 0.3 eV can differ, since a flatter band nearby can outweigh that state.", "The rest of the states lies in shells that aren't named, such as most elements' outer s, or in no orbital, as between the atoms. Most metals' empty p shells aren't projected on, so their neighbours' counts and shares take in part of that weight.", "The d shell of Gd is wide enough to take in part of the neighbours' states, so its weight in the filled states can be too high.", "These states are calculated without spin–orbit coupling, which would split Gd 4f.", "The remaining notes are on the crystal's structure and ground state.", "The gap in r²SCAN+rVV10 is typically 20 to 30% too narrow, by our tests.", "r²SCAN+rVV10 can choose the wrong magnetic order, or give one to a crystal that really has none."], "caution": "Some of these results are doubtful; see the notes after them.", "values": {"filled_shells": {"N 2p": {"electrons_per_atom": 3.5, "centre_eV": -3.73, "lower_mark_eV": -9.1, "upper_mark_eV": -0.9}, "H 1s": {"electrons_per_atom": 0.5, "centre_eV": -6.24, "lower_mark_eV": -9.3, "upper_mark_eV": -3.5}, "Gd 5d": {"electrons_per_atom": 1.2, "centre_eV": -3.29, "lower_mark_eV": -7.0, "upper_mark_eV": -0.8}, "Gd 4f": {"electrons_per_atom": 7.0, "centre_eV": -2.25, "lower_mark_eV": -2.4, "upper_mark_eV": -1.8}, "C 2p": {"electrons_per_atom": 2.5, "centre_eV": -5.1, "lower_mark_eV": -10.0, "upper_mark_eV": -1.0}, "O 2p": {"electrons_per_atom": 4.8, "centre_eV": -3.12, "lower_mark_eV": -7.2, "upper_mark_eV": -0.4}}, "shares_within_0.3_eV_of_the_valence_band_top_percent": {"O 2p": 65, "C 2p": 26, "N 2p": 4, "Gd 5d": 1, "Gd 4f": 1, "the rest": 3}, "shares_within_0.3_eV_of_the_conduction_band_bottom_percent": {"C 2p": 78, "O 2p": 12, "N 2p": 6, "Gd 5d": 1, "the rest": 3}, "shares_of_the_highest_filled_state_percent": {"O 2p": 48, "C 2p": 41, "N 2p": 6, "Gd 5d": 1, "the rest": 3}, "shares_of_the_lowest_empty_state_percent": {"C 2p": 78, "O 2p": 13, "N 2p": 4, "Gd 5d": 1, "the rest": 3}}, "structure": {"cell": {"a": 8.966, "b": 9.215, "c": 9.16, "alpha": 85.79, "beta": 90.29, "gamma": 85.33}, "sites": [["N", "2i", 0.123, 0.1668, 0.1643], ["N", "2i", 0.1362, 0.8778, 0.7256], ["H", "2i", 0.0175, 0.6623, 0.5309], ["H", "2i", 0.1318, 0.4013, 0.4108], ["H", "2i", 0.3063, 0.2451, 0.6777], ["H", "2i", 0.312, 0.5049, 0.5393], ["H", "2i", 0.3227, 0.6727, 0.0634], ["H", "2i", 0.3216, 0.585, 0.3331], ["H", "2i", 0.4016, 0.386, 0.4454], ["H", "2i", 0.4173, 0.6467, 0.9272], ["H", "2i", 0.438, 0.0229, 0.5818], ["H", "2i", 0.4598, 0.883, 0.183], ["H", "2i", 0.4918, 0.1443, 0.1], ["Gd", "2i", 0.0911, 0.6294, 0.8528], ["C", "2i", 0.0577, 0.2676, 0.8263], ["C", "2i", 0.0551, 0.999, 0.7598], ["C", "2i", 0.1027, 0.0278, 0.206], ["C", "2i", 0.1198, 0.1336, 0.755], ["C", "2i", 0.221, 0.7782, 0.3031], ["C", "2i", 0.2265, 0.9235, 0.2222], ["C", "2i", 0.259, 0.2076, 0.1325], ["C", "2i", 0.2581, 0.1408, 0.6878], ["C", "2i", 0.2714, 0.3687, 0.0988], ["C", "2i", 0.2709, 0.8854, 0.6662], ["C", "2i", 0.3323, 0.0175, 0.6367], ["C", "2i", 0.3516, 0.7425, 0.6306], ["C", "2i", 0.3656, 0.9644, 0.1764], ["C", "2i", 0.3838, 0.1083, 0.131], ["O", "2i", 0.0345, 0.3708, 0.3817], ["O", "2i", 0.0406, 0.7478, 0.0776], ["O", "2i", 0.1153, 0.3841, 0.7881], ["O", "2i", 0.1347, 0.7587, 0.404], ["O", "2i", 0.1472, 0.4477, 0.0758], ["O", "2i", 0.2928, 0.6269, 0.6768], ["O", "2i", 0.3129, 0.459, 0.4451], ["O", "2i", 0.3229, 0.6788, 0.2632], ["O", "2i", 0.3225, 0.696, 0.9579], ["O", "2i", 0.3965, 0.4152, 0.0968], ["O", "2i", 0.4678, 0.7486, 0.5574]], "relaxed_in": "r²SCAN+rVV10", "starting_structure": "a measured one from the Crystallography Open Database"}, "ground_state": {"method": "r²SCAN+rVV10", "program": "our DFT code", "energy_above_hull_meV_per_atom": 159, "magnetic_order": "antiferromagnetic", "kind_of_order_is_decided_in_this_method": false}, "notes_on_the_results": {"notes": ["What a shell has below the lowest energy that is counted, as in the 2s bands of N, O and F, is left out, so its count can be short. That limit may run through a band here, so the marks and centres of C 2p may depend on it.", "The remaining notes are on the crystal's structure and ground state.", "The crystal's relaxation moved far from the starting structure.", "Its volume ends 6% smaller than in the measured structure from which it began. The calculation leaves out thermal and zero-point expansion.", "The magnetic order is undecided, since the lowest states are too close to rank with confidence."]}, "run_times": {"this_property": ["Our DFT code, r²SCAN+rVV10 single point with density of states (78 atoms, 3×3×3 k-mesh, 252-point k-mesh for the density of states, spin-polarised): 17 min on 16 vCPUs (AMD EPYC)."]}}